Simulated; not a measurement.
{"property": "hyperfine couplings of a paramagnetic defect, as ESR and ENDOR would see them", "host": "hafnon, HfSiO₄", "formula": "HfSiO4", "defect": "Y on a site of Hf next to Y on a site of Hf", "symbol": "Y_Hf–Y_Hf", "charge": -1, "spin_S": "1/2", "method": "Every coupling is calculated by DFT, and not measured, in the plane-wave PAW program VASP 6.6.1 (a patched build), with the tensors as in Szász, Hornos, Marsman and Gali (Phys. Rev. B 88, 075202). Each is under its method's name: the screened hybrid HSE06; DD-PBE0, an unscreened hybrid with a share of 1/ε∞ = 0.269 of exact exchange (with ε∞ from r²SCAN in our DFT code); the meta-GGA r²SCAN; or the GGA PBEsol. With less exact exchange a trapped carrier tends to spread further. The cell has 180 sites, on r²SCAN's lattice from our DFT code, with the Γ point alone, a cutoff of 400 eV and the PAW files Hf_sv, O, Si_GW and Y_sv. The starting structure and the spin came from an earlier search over sites, shapes and spins, in r²SCAN and HSE06 in our DFT code. HSE06 relaxed it at that spin, aiming at forces under 0.05 eV/Å. Each method was then made self-consistent at that one structure and spin, from HSE06's orbitals. The contact term includes VASP's perturbative term for the core's polarisation at O, which VASP finds with a GGA's potential in every method. It leaves out the frozen core's polarisation at Hf, Si and Y. No quadrupole coupling is given for Hf, as the field gradient there depends too much on the PAW file or on spin–orbit coupling. The calculation is scalar-relativistic, with no spin–orbit coupling, and so has no g shift and no orbital term. It has no vibrations either. Nuclear spins, moments and abundances are from EasySpin's table, after Stone (IAEA INDC(NDS)-0658 and 0650).", "lab_check": "For nuclei other than transition-metal guests' own, the method passed its check against 73 measured couplings of 45 centres: HSE06's median error in a coupling's size was 7%, with 65 within 30%. DD-PBE0's was 7%, r²SCAN's 10% and PBEsol's 19%. HSE06's median error in 16 measured quadrupole couplings' sizes was 8%, and 58 of 71 centres had the point group of their source's model. Signs weren't checked, and many of the measured values were read from abstracts or from others' tables. Another 8 measured centres have no finished calculation.", "known_error": "In tests in HSE06 on a few centres, the largest coupling of the atom with the most spin changed by up to 7% in a cell twice as large (5 centres, in SiC, AlN, Si₃N₄ and HfO₂), by up to 3% with a higher cutoff and finer grids (9 centres), and by under 1% when relaxed further (10). In the first two of those tests, weaker couplings changed by up to 11% and 6%. All of those were at the Γ point. For five more centres in smaller cells of InGaZnO₄, In₂O₃ and ZnO, three of them at a mean-value point, the higher cutoff and finer grids changed none by over 4%. In narrower gaps the spin reaches further, and the errors are larger: for Se⁺ in Si, in PBEsol, 512 sites on a mesh changed the nearest Si's coupling by about 20%, and a weaker one by over a factor of two. Each PAW file was tested on a few small radicals or free ions, against all-electron X2C in PySCF in the same functional, with the coupling's operator by our own code. Each isotope below has VASP's error in a for the worst test with s-like spin, and for the worst with pure p or d spin, whose a comes from polarisation alone, where there was such a test. Those errors are percentages of the all-electron HSE06 value, and a positive one lies on the side away from zero. With p or d spin, much of r²SCAN's and PBEsol's difference from HSE06 in a is this error in the core's treatment, so b and the atoms' spins compare the functionals more fairly. The field gradients weren't tested in that way. Quadrupole couplings of B, Zn, Ga, Ge and In may be somewhat off. Searching 61 defects again, with three times the random moves, found a lower state at 7 of their 183 stable charges (4%).", "definitions": "Couplings are for H = S·A·I, with the state's whole spin S, and include the sign of the isotope's magnetic moment. The isotropic part a is the contact term. The axial part b is half of the dipolar principal value of largest size, so an axial tensor has a + 2b along its axis and a − b across it. At g = 2, 28.0 MHz splits a line by 1 mT. Vzz is the electric field gradient's principal value of largest size, and η is |Vxx − Vyy|/|Vzz|. In the methods other than HSE06, b and Vzz are from the principal values whose axes lie nearest to HSE06's. An atom's spin is the net spin, in electrons, of all the space that is nearer to it than to any other atom, so a vacancy's is shared among its neighbours. The parts by angular momentum are those within its PAW sphere, which misses much of a diffuse orbital and can take in some of a neighbour's. Places are in Å from the defect's middle. They and the axes are in the Cartesian frame of the primitive cell below. A small v is a vacancy.", "structure_in_HSE06": {"in_words": "One Y lies on an 8-fold site of Hf, with 8 O at 2.16 to 2.39 Å. One Y lies on an 8-fold site of Hf, with 8 O at 2.21 to 2.47 Å. Those two atoms are 3.75 Å apart.", "atoms_as_element_x_y_z_spin": ["Y -1.71 0.00 0.76 0.00", "Y 1.71 0.00 -0.76 0.00", "O -3.84 0.00 1.17 0.00", "O 3.90 0.00 -1.10 0.00", "O -0.46 0.00 -1.17 0.00", "O 1.66 -2.16 -0.29 0.02", "O 1.65 2.16 -0.28 0.02", "O -1.59 2.19 0.41 0.00", "O -1.58 -2.19 0.41 0.00", "O 0.52 0.00 1.40 0.78", "O 1.71 -1.26 -2.72 0.00", "O 1.71 1.27 -2.72 0.00", "O -2.95 0.00 -1.24 0.00", "O -1.60 -1.26 2.78 0.02", "O -1.61 1.26 2.79 0.02", "O 3.01 0.00 1.28 0.02"]}, "spin_on_all_atoms_by_element": {"HSE06": {"Hf": 0.0, "O": 1.03, "Si": -0.02, "Y": -0.01}, "DD-PBE0": {"Hf": 0.0, "O": 1.03, "Si": -0.01, "Y": -0.01}, "r²SCAN": {"Hf": -0.01, "O": 1.04, "Si": -0.02, "Y": -0.01}, "PBEsol": {"Hf": -0.01, "O": 1.03, "Si": -0.01, "Y": -0.01}}, "isotopes": {"⁸⁹Y": {"I": "1/2", "γ/2π_MHz/T": -2.095, "natural_abundance_percent": 100.0, "tests_on_radicals": {"with pure d spin": "none", "with s-like spin": {"all_electron_a_in_HSE06_MHz": -782, "VASP's_error_percent": {"HSE06": 3, "r²SCAN": 4, "PBEsol": 3}}, "VASP's_error_in_b_in_HSE06_percent": 8}}, "¹⁷O": {"I": "5/2", "γ/2π_MHz/T": -5.774, "Q_barn": -0.0256, "natural_abundance_percent": 0.038, "tests_on_radicals": {"with s-like spin": {"all_electron_a_in_HSE06_MHz": -275, "VASP's_error_percent": {"HSE06": 3, "r²SCAN": 15, "PBEsol": 6}}, "with pure p spin": {"all_electron_a_in_HSE06_MHz": -58.8, "VASP's_error_percent": {"HSE06": 5, "r²SCAN": 69, "PBEsol": 19}}, "VASP's_error_in_b_in_HSE06_percent": 2}}, "²⁹Si": {"I": "1/2", "γ/2π_MHz/T": -8.465, "natural_abundance_percent": 4.6832, "tests_on_radicals": {"with s-like spin": {"all_electron_a_in_HSE06_MHz": -416, "VASP's_error_percent": {"HSE06": 1, "r²SCAN": -5, "PBEsol": 2}}, "with pure p spin": {"all_electron_a_in_HSE06_MHz": -145, "VASP's_error_percent": {"HSE06": 3, "r²SCAN": -15, "PBEsol": 8}}, "VASP's_error_in_b_in_HSE06_percent": -1}}, "¹⁷⁷Hf": {"I": "7/2", "γ/2π_MHz/T": 1.728, "Q_barn": 3.37, "natural_abundance_percent": 18.6, "tests_on_radicals": {"with pure d spin": "none", "with s-like spin": {"all_electron_a_in_HSE06_MHz": 511, "VASP's_error_percent": {"HSE06": 10, "r²SCAN": 10, "PBEsol": 12}}, "VASP's_error_in_b_in_HSE06_percent": -7}}}, "about_the_shells": "No symmetry was imposed on the runs. The approximate point group has those of the crystal's operations that keep the nearby atoms within 0.07 Å (0.2 Å in a flexible network, if its bonds match), and the main spins and their couplings within 15%, in HSE06 or on a mesh if one was run. Spins and tensors are averaged over it, since the supercell and its k-point often have less symmetry than the defect. Where they split like nuclei by more than that, the group found is too low. A shell is the nuclei of one element that lie about as far from the defect's middle and whose principal values match within about 5% of the largest, by symmetry or by chance. Its values are their mean, and its place, neighbours and axis are those of one of them. Only the defect's own atoms, those with the most spin and the most strongly coupled are given, and none that lies nearly as close to the defect's image in the next cell. The values are for one frozen structure, whose spin can be gathered on fewer atoms than ESR finds. A real centre that hops or tunnels between like distortions shows their average, and one on another of the host's sites may differ.", "approximate_point_group": "Cs", "shells": [{"nucleus": "⁸⁹Y", "count": 1, "role": "the defect's own", "place_Å": "-1.71 0.00 0.76", "from_the_nearest_atom_with_the_most_spin_Å": 2.32, "neighbours": "8 O at 2.16 to 2.39 Å", "spin_on_each_atom": {"HSE06": -0.005, "DD-PBE0": -0.004, "r²SCAN": -0.005, "PBEsol": -0.004}, "spin_in_its_sphere_in_HSE06": {"s": -0.001, "p": -0.004, "d": -0.006}, "isotropic_a_MHz": {"HSE06": 3.73, "DD-PBE0": 3.79, "r²SCAN": 3.58, "PBEsol": 2.43}, "axial_b_MHz": {"HSE06": 0.13, "DD-PBE0": 0.15, "r²SCAN": 0.12, "PBEsol": 0.05}, "principal_values_in_HSE06_MHz": [3.99, 3.65, 3.55], "axis_of_b_in_HSE06": "0.96 0.00 0.28"}, {"nucleus": "⁸⁹Y", "count": 1, "role": "the defect's own", "place_Å": "1.71 0.00 -0.76", "from_the_nearest_atom_with_the_most_spin_Å": 2.47, "neighbours": "8 O at 2.21 to 2.47 Å", "spin_on_each_atom": {"HSE06": -0.005, "DD-PBE0": -0.005, "r²SCAN": -0.004, "PBEsol": -0.003}, "spin_in_its_sphere_in_HSE06": {"s": -0.001, "p": -0.003, "d": -0.006}, "isotropic_a_MHz": {"HSE06": 2.96, "DD-PBE0": 2.99, "r²SCAN": 2.74, "PBEsol": 2.07}, "axial_b_MHz": {"HSE06": 0.06, "DD-PBE0": 0.06, "r²SCAN": 0.14, "PBEsol": 0.08}, "principal_values_in_HSE06_MHz": [3.09, 2.93, 2.88], "axis_of_b_in_HSE06": "-0.65 0.00 0.76"}, {"nucleus": "¹⁷O", "count": 1, "role": "the one with the most spin in HSE06", "place_Å": "0.52 0.00 1.40", "neighbours": "1 Si at 1.67 Å and 2 Y at 2.32 to 2.47 Å", "spin_on_each_atom": {"HSE06": 0.776, "DD-PBE0": 0.802, "r²SCAN": 0.554, "PBEsol": 0.405}, "spin_in_its_sphere_in_HSE06": {"s": 0.011, "p": 0.621}, "isotropic_a_MHz": {"HSE06": -42.5, "DD-PBE0": -44.0, "r²SCAN": -62.7, "PBEsol": -13.6}, "core's_part_of_a_in_HSE06_MHz": 97.8, "axial_b_MHz": {"HSE06": -117, "DD-PBE0": -120, "r²SCAN": -84.2, "PBEsol": -59.3}, "principal_values_in_HSE06_MHz": [-276, 75.1, 73.4], "axis_of_b_in_HSE06": "0.00 1.00 0.00", "quadrupole_coupling_eQVzz/h_MHz": {"HSE06": -13.5, "DD-PBE0": -14.0, "r²SCAN": -9.0, "PBEsol": -5.66}, "η_in_HSE06": 0.46}, {"nucleus": "²⁹Si", "count": 1, "place_Å": "1.88 0.00 2.38", "from_the_nearest_atom_with_the_most_spin_Å": 1.67, "neighbours": "4 O at 1.58 to 1.67 Å", "spin_on_each_atom": {"HSE06": -0.013, "DD-PBE0": -0.013, "r²SCAN": -0.013, "PBEsol": -0.007}, "spin_in_its_sphere_in_HSE06": {"s": -0.004, "p": -0.011, "d": -0.002}, "isotropic_a_MHz": {"HSE06": 29.3, "DD-PBE0": 29.6, "r²SCAN": 25.9, "PBEsol": 18.5}, "axial_b_MHz": {"HSE06": -1.1, "DD-PBE0": -1.13, "r²SCAN": -0.68, "PBEsol": -0.47}, "principal_values_in_HSE06_MHz": [31.5, 29.3, 27.1]}, {"nucleus": "¹⁷O", "count": 2, "place_Å": "1.74 1.24 3.39", "from_the_nearest_atom_with_the_most_spin_Å": 2.64, "neighbours": "1 Si at 1.60 Å and 2 Hf at 2.13 to 2.28 Å", "spin_on_each_atom": {"HSE06": 0.047, "DD-PBE0": 0.044, "r²SCAN": 0.056, "PBEsol": 0.053}, "spin_in_its_sphere_in_HSE06": {"s": 0.001, "p": 0.043}, "isotropic_a_MHz": {"HSE06": -2.78, "DD-PBE0": -2.82, "r²SCAN": -5.28, "PBEsol": -1.34}, "core's_part_of_a_in_HSE06_MHz": 7.15, "axial_b_MHz": {"HSE06": -8.76, "DD-PBE0": -8.28, "r²SCAN": -9.75, "PBEsol": -8.61}, "principal_values_in_HSE06_MHz": [-20.3, 6.09, 5.87], "axis_of_b_in_HSE06": "0.77 0.02 0.64", "quadrupole_coupling_eQVzz/h_MHz": {"HSE06": 2.52, "DD-PBE0": 2.56, "r²SCAN": 2.03, "PBEsol": 1.91}, "η_in_HSE06": 0.94}, {"nucleus": "¹⁷O", "count": 2, "place_Å": "1.65 -2.16 -0.29", "from_the_nearest_atom_with_the_most_spin_Å": 2.97, "neighbours": "1 Si at 1.61 Å, 1 Y at 2.21 Å and 1 Hf at 2.22 Å", "spin_on_each_atom": {"HSE06": 0.022, "DD-PBE0": 0.02, "r²SCAN": 0.034, "PBEsol": 0.035}, "spin_in_its_sphere_in_HSE06": {"s": 0.001, "p": 0.021}, "isotropic_a_MHz": {"HSE06": -3.68, "DD-PBE0": -3.65, "r²SCAN": -5.21, "PBEsol": -2.55}, "core's_part_of_a_in_HSE06_MHz": 3.28, "axial_b_MHz": {"HSE06": -4.2, "DD-PBE0": -3.92, "r²SCAN": -5.82, "PBEsol": -5.59}, "principal_values_in_HSE06_MHz": [-12.1, 0.59, 0.46], "axis_of_b_in_HSE06": "-0.58 0.65 0.49", "quadrupole_coupling_eQVzz/h_MHz": {"HSE06": -2.55, "DD-PBE0": -2.57, "r²SCAN": -2.33, "PBEsol": -2.27}, "η_in_HSE06": 0.88}, {"nucleus": "¹⁷O", "count": 2, "place_Å": "-1.61 1.26 2.79", "from_the_nearest_atom_with_the_most_spin_Å": 2.83, "neighbours": "1 Si at 1.61 Å, 1 Hf at 2.09 Å and 1 Y at 2.39 Å", "spin_on_each_atom": {"HSE06": 0.024, "DD-PBE0": 0.02, "r²SCAN": 0.044, "PBEsol": 0.044}, "spin_in_its_sphere_in_HSE06": {"s": 0.001, "p": 0.022}, "isotropic_a_MHz": {"HSE06": -3.09, "DD-PBE0": -2.99, "r²SCAN": -5.7, "PBEsol": -2.21}, "core's_part_of_a_in_HSE06_MHz": 3.52, "axial_b_MHz": {"HSE06": -4.48, "DD-PBE0": -3.97, "r²SCAN": -7.52, "PBEsol": -7.08}, "principal_values_in_HSE06_MHz": [-12.0, 1.44, 1.33], "axis_of_b_in_HSE06": "0.85 -0.29 -0.45", "quadrupole_coupling_eQVzz/h_MHz": {"HSE06": -3.3, "DD-PBE0": -3.33, "r²SCAN": -3.0, "PBEsol": -2.92}, "η_in_HSE06": 0.11}, {"nucleus": "¹⁷⁷Hf", "count": 1, "place_Å": "1.69 0.01 5.32", "from_the_nearest_atom_with_the_most_spin_Å": 4.09, "neighbours": "8 O at 2.10 to 2.29 Å", "spin_on_each_atom": {"HSE06": -0.001, "DD-PBE0": 0.0, "r²SCAN": -0.001, "PBEsol": -0.001}, "isotropic_a_MHz": {"HSE06": -2.48, "DD-PBE0": -2.44, "r²SCAN": -2.36, "PBEsol": -2.04}, "axial_b_MHz": {"HSE06": 0.23, "DD-PBE0": 0.22, "r²SCAN": 0.2, "PBEsol": 0.16}, "principal_values_in_HSE06_MHz": [-2.79, -2.62, -2.02], "axis_of_b_in_HSE06": "0.00 1.00 0.00"}], "agreement_between_methods": {"about": "Each is against HSE06. The overlap is 1 − Σ|s − s′|/Σ(|s| + |s′|) over all atoms, and is 1 where their spins are the same. The counts and the mean are over the shells above that have a principal value of 5 MHz or more in HSE06, and the mean is of the changes' sizes, in the principal value whose axis lies nearest to that of HSE06's largest. DD-PBE0 has nearly HSE06's share of exact exchange in this host, so their agreement is little test.", "DD-PBE0": {"overlap_of_the_atoms'_spins": 0.97, "shells_with_the_same_sign_of_a": "5 of 5", "same_strongest_shell": true, "mean_change_in_the_largest_principal_value_percent": 5}, "r²SCAN": {"overlap_of_the_atoms'_spins": 0.78, "shells_with_the_same_sign_of_a": "5 of 5", "same_strongest_shell": true, "mean_change_in_the_largest_principal_value_percent": 33}, "PBEsol": {"overlap_of_the_atoms'_spins": 0.64, "shells_with_the_same_sign_of_a": "5 of 5", "same_strongest_shell": true, "mean_change_in_the_largest_principal_value_percent": 30}}, "host_crystal": {"space_group": "I4_1/amd", "primitive_cell_Å": ["3.2906 3.2906 2.9854", "-3.2906 -3.2906 2.9854", "3.2906 -3.2906 -2.9854"], "supercell_matrix": [[3, 1, 1], [-1, 0, 2], [-2, -3, -2]], "nearest_image_Å": 13.7}, "run_times": ["a rough start in PBEsol or PBEsol+U, an HSE06 relaxation, and the couplings in HSE06 and then in the three other methods, in VASP (180 atoms): 15,117 s on 16 vCPUs (AMD EPYC)."]}